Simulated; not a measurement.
{"formula": "Ca2Rh2CuSi3", "space_group": "Amm2", "property": "plasma frequency and Fermi velocity", "method": {"name": "r²SCAN", "program": "The DFT code and BoltzTraP2 26.3.1", "known_error": "In our tests on 28 metals, its plasma frequencies missed the measured ones by 13% in the median and were mostly too high, most of all in the magnets Fe and FeSn, at 1.7 and 2.6 times the measured."}, "notes": ["BoltzTraP2 interpolated the bands from 600 irreducible k-points. The sums over the Fermi surface are at 300 K, without spin–orbit coupling. The plasma frequency is Drude's, unscreened. All electrons are taken to have one mean free path λ, which isn't calculated. Correlations that make electrons heavier are left out."], "values": {"plasma_frequency_eV": 3.09, "rms_fermi_velocity_1e5_m_per_s": 4.44, "resistivity_times_mean_free_path_1e-16_ohm_m2": 24.3, "lowest_plasma_frequency_eV": 3.06, "highest_plasma_frequency_eV": 3.14, "resistivity_times_mean_free_path_along_best_axis_1e-16_ohm_m2": 24.2, "resistivity_times_mean_free_path_along_worst_axis_1e-16_ohm_m2": 24.5}, "structure": {"cell": {"a": 4.096, "b": 4.158, "c": 16.534}, "sites": [["Ca", "2a", 0, 0, 0], ["Ca", "2b", 0.5, 0, 0.2022], ["Rh", "2a", 0, 0, 0.3499], ["Rh", "2b", 0.5, 0, 0.8516], ["Cu", "2a", 0, 0, 0.6354], ["Si", "2a", 0, 0, 0.7778], ["Si", "2b", 0.5, 0, 0.4246], ["Si", "2b", 0.5, 0, 0.569]], "relaxed_in": "r²SCAN", "starting_structure": "a calculated one, made by putting other elements into a structure from the Materials Project or the Crystallography Open Database and relaxing it with the learned potential PET-OMat"}, "ground_state": {"method": "r²SCAN", "program": "dft", "energy_above_hull_meV_per_atom": 0, "magnetic_order": "none"}, "notes_on_the_results": {"notes": ["The plasma frequency is 3.14 eV along c, 3.07 along a and 3.06 along b, with a root mean square of 3.09. On their own k-mesh, these sums have 0.33 states per eV and atom at the Fermi level.", "The resistivity times λ is 24.2 × 10⁻¹⁶ Ω m² along b, 24.3 along a and 24.5 along c, with a harmonic mean of 24.3."]}, "run_times": {"this_property": ["r²SCAN single point with band energies (8 atoms, 320 k-points, bands at 102 k-points): 26 s on 4 vCPUs (AMD EPYC).", "r²SCAN single point with band energies, 4 runs (8 atoms, 320 k-points): from 12 s (bands at 246 k-points) to 23 s (bands at 320 k-points) on 16 vCPUs (AMD EPYC), summing to 71 s.", "BoltzTraP2, band interpolation and Boltzmann transport, 3 runs (8 atoms, 6 bands): from 3 s (102 irreducible k-points) to 6 s (600 irreducible k-points) on 4 vCPUs (AMD EPYC), summing to 12 s.", "Together these used 21 vCPU-minutes."]}}